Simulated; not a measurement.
{"formula": "Zr5Ga2Bi2", "space_group": "Cmce", "property": "orbital make-up of the electronic states", "method": {"name": "r²SCAN, with Löwdin's projections of the states", "program": "our DFT code", "known_error": "In our tests on 61 crystals, our DFT code and VASP agreed within 0.05 eV on a centre and 1 point on a share nine times in ten, but another choice of orbitals often changes a share by 10 to 60% of itself, and typically moves a centre by 0.1 eV, or by 0.3 for an early metal's d and 0.7 for a metal's p."}, "notes": ["Our DFT code projects the states on free atoms' orbitals, made orthogonal by Löwdin's method, and our own script averages over energy, so counts and shares are approximate.", "A shell's centre is the mean energy of the middle 80% of its filled states, over all its element's atoms, and its marks are the means around their 10% and 90% points. Its count includes its share of the bonds, so a formally empty shell has one too.", "Energies are from the Fermi level, and states are counted down to −17 eV. A shell may have gaps between its marks, so its centre is a mean and needn't be a level. Weight in a distant band can pull a mark far out, and the centre too.", "Densities of states are of both spins, and are converged to about 5%, except beside narrow peaks and in dips. Those at the Fermi level are averaged over about 0.1 eV, so beside a steep edge they take in its tail.", "The rest of the states lies in shells that aren't named, such as most elements' outer s, or in no orbital, as between the atoms. Most metals' empty p shells aren't projected on, so their neighbours' counts and shares take in part of that weight.", "These states are calculated without spin–orbit coupling, which would split Bi 6p."], "structure": {"cell": {"a": 14.579, "b": 7.473, "c": 7.404}, "sites": [["Zr", "4a", 0, 0, 0], ["Zr", "16g", 0.1223, 0.1666, 0.3296], ["Ga", "8f", 0, 0.128, 0.6268], ["Bi", "8d", 0.2091, 0, 0]], "relaxed_in": "r²SCAN", "starting_structure": "a calculated one from the Alexandria database"}, "values": {"filled_shells": {"Zr 4d": {"electrons_per_atom": 3.1, "centre_eV": -1.69, "lower_mark_eV": -5.1, "upper_mark_eV": -0.2}, "Ga 4s": {"electrons_per_atom": 1.1, "centre_eV": -6.68, "lower_mark_eV": -7.9, "upper_mark_eV": -4.2}, "Ga 4p": {"electrons_per_atom": 2.5, "centre_eV": -2.19, "lower_mark_eV": -5.2, "upper_mark_eV": -1.1}, "Bi 6s": {"electrons_per_atom": 1.6, "centre_eV": -11.45, "lower_mark_eV": -12.0, "upper_mark_eV": -9.5}, "Bi 6p": {"electrons_per_atom": 3.6, "centre_eV": -3.07, "lower_mark_eV": -4.5, "upper_mark_eV": -1.4}}, "states_at_the_fermi_level_per_eV_per_atom": 0.7, "mean_states_per_eV_per_atom_in_ranges_from_the_fermi_level": {"−1.5 to 0 eV": 0.79, "−0.3 to 0 eV": 0.79, "0 to 0.3 eV": 0.54, "0 to 1.5 eV": 0.59}, "shares_at_the_fermi_level_percent": {"Zr 4d": 86, "Bi 6p": 5, "Ga 4p": 4, "the rest": 5}, "states_at_the_fermi_level_per_eV_per_atom_of_its_element": {"Zr 4d": 1.08, "Ga 4s": 0.008, "Ga 4p": 0.11, "Bi 6s": 0.013, "Bi 6p": 0.14}}, "ground_state": {"method": "r²SCAN", "program": "our DFT code", "energy_above_hull_meV_per_atom": 2, "magnetic_order": "none"}, "notes_on_the_results": {"notes": ["Within 1.5 eV of the Fermi level the density of states, per eV and atom and averaged over about 0.1 eV, is highest (1.24) at −1.30 eV. It stays above half of that from −2.53 to −1.07 eV, which reaches beyond those 1.5 eV. Within 1.5 eV of the Fermi level it is lowest (0.28) at −0.95 eV."]}, "run_times": {"this_property": ["Our DFT code, r²SCAN single point with density of states (18 atoms, 180 k-points, 900-point k-mesh for the density of states): 64 s on 16 vCPUs (AMD EPYC)."]}}